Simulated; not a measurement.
{"formula": "Hf3NiRhAuAl3", "space_group": "P-6", "property": "optical response and colour of a metal", "method": {"name": "r²SCAN", "program": "dft", "known_error": "In our tests on 21 metals, its reflectance near 633 nm missed the measured one by 4 percentage points in the median, but by 19 to 28 in copper, TiN and AuAl₂, and in an earlier test by 38 in VN."}, "notes": ["The spectrum is that of independent particles, without local fields or spin–orbit coupling. The free electrons' damping isn't calculated, but taken as 0.1 eV. The transitions between bands are smeared by 0.1 eV, and their lifetimes, which would smooth peaks and dips, are left out.", "A reflectance is a flat surface's at normal incidence, and the colour is that of its mirror reflection in daylight. They and ε are means over polarisations. The film is free-standing and has that mean ε, and the sunlight is AM1.5G. The sphere is far smaller than the wavelength, and a value for a range is a mean over photon energy.", "The lowest plasmon is taken as the first energy at which ε₁ rises through zero with an ε₂ under 2, or under 5 if that zero is sharp. The strongest peak of energy loss can lie far higher. Over 8 eV ε₁ often grazes zero, so the plasmon can be many eV wide, and another zero could have counted. Its energy hasn't been tested against measurement."], "caution": "Some of these results are doubtful; see the notes after them.", "structure": {"cell": {"a": 7.097, "c": 3.472}, "sites": [["Hf", "3j", 0.017, 0.4037, 0], ["Ni", "1a", 0, 0, 0], ["Rh", "1d", "1/3", "2/3", 0.5], ["Au", "1f", "2/3", "1/3", 0.5], ["Al", "3k", 0.246, 0.2424, 0.5]], "relaxed_in": "r²SCAN", "starting_structure": "a calculated one from the Open Quantum Materials Database"}, "values": {"unscreened_plasma_energy_of_free_electrons_eV": 3.16, "least_unscreened_plasma_energy_over_polarisations_eV": 0.77, "polarisation_of_plasmon_and_onset": "along c", "lowest_plasmon_eV": 16.51, "interband_onset_eV": null, "reflectance_percent": {"450 nm": 51, "550 nm": 54, "633 nm": 57, "650 nm": 57}, "permittivity_at_633_nm": {"ε1": 2.6, "ε2": 26}, "interband_ε2": {"0.5 eV": 11, "0.75 eV": 21, "1 eV": 36, "1.25 eV": 39, "1.5 eV": 29, "2 eV": 24, "3 eV": 14, "5 eV": 9.2}, "colour_CIELAB": {"L*": 78, "a*": -1, "b*": 2, "C*": 2}, "sunlight_absorbed_by_an_opaque_piece_percent": 43, "daylight_through_a_10_nm_film_percent": 19, "width_of_hyperbolic_range_eV": 0.35, "absorption_of_a_small_sphere_in_water_um2_per_um3": {"400 to 700 nm": 13, "700 to 1350 nm": 3.8}, "mean_interband_ε2_from_800_to_2500_nm": 29}, "ground_state": {"method": "r²SCAN", "program": "dft", "energy_above_hull_meV_per_atom": 1, "magnetic_order": "none"}, "notes_on_the_results": {"notes": ["The free electrons' plasma energy is 3.16 eV (0.8 across c and 5.4 along c). The plasmon is given for light polarised along c, where the crystal conducts best. That polarisation's ε₁ first rises through zero at 0.92 eV, but with an ε₂ of 18 that is too damped to count as a plasmon. The lowest zero that is sharp, or has little loss, is the plasmon at 16.51 eV.", "Up to 8 eV, the mean ε₂ of the transitions between bands has a local peak of 43 at 1.2 eV. For light polarised along c, the ε₂ of the transitions between bands is already over 1 at 0.3 eV, the lowest energy that is looked at, so no onset is given. A clear window, in which it stays under 1 just above the plasmon, is looked for only where the plasmon lies under 5 eV.", "At 633 nm, by axis, ε is 5.1 + 29i across c and −2.4 + 19i along c.", "The absorption of a small sphere of it in water has no strong, clear peak between 0.5 and 5 eV, but rises to 56 μm² per μm³ by 5 eV. The sphere's plasmon needs ε₁ near −3.5 and a small ε₂.", "From 0.3 eV, the lowest energy that is looked at, to 0.65 eV the crystal is hyperbolic: ε₁ is negative for one polarisation and positive for another, and in both larger in size than ε₂. The loss matters least at 0.38 eV, where ε is 47 + 7.1i across c and −149 + 57i along c. Its upper end is set by the negative ε₁, and just beyond it ε is −27 + 28i along c.", "Its free electrons move almost only along one direction. Such a metal often opens a gap by a Peierls distortion, which needs a larger cell or less symmetry than the relaxation allows."]}, "run_times": {"this_property": ["r²SCAN single point with independent-particle optics (9 atoms, 468 k-points, 143 bands, k·p interpolation between the k-points): 2.1 min on 4 vCPUs (AMD EPYC)."]}}